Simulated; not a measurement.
{"formula": "Mo2(PO4)(P2O7)", "space_group": "C2", "property": "magnetic ground state among collinear orders", "method": {"name": "r²SCAN+U (U = 2.7 eV on Mo)", "program": "dft", "known_error": "On oxides and halides with a U in our tests, it told rightly whether a magnet has a net moment or is an antiferromagnet in 158 of 184, missed measured ordered moments by 0.3 μB on average, and gave an order to 10 of 11 that really have none. Its competing phases and elements may have used one too. Put on one zero, their energies agreed within 0.13 meV per atom in nine of ten, but about one magnetic run in fifty ended in another state."}, "notes": ["The moments are spins alone, and a site's is that within a sphere whose radius is about 0.4 of its atom's shortest bond. That holds only a third to three quarters of a 4d or 5d ion's spin.", "A label such as Mo1 counts that element's sites, in the structure's order.", "The gap in r²SCAN+U may be too narrow, but a U on Mo or W can also open a gap in a crystal that is really a metal."], "caution": "Some of these results are doubtful; see the notes after them.", "values": {"magnetic_order": "antiferromagnetic", "kind_of_order_is_decided_in_this_method": true, "net_moment_μB_per_formula_unit": 0.0, "site_moments_μB": {"Mo1": [1.07, -1.07], "Mo2": [1.66, -1.66]}, "list_of_orders": [{"order": "the ground state's order (spins opposed in all of the Mo1–Mo2 pairs at 3.37 Å, none of the Mo1–Mo1 pairs at 4.84 Å, all of the Mo2–Mo2 pairs at 4.89 Å and none of the Mo1–Mo2 pairs at 5.03 Å)", "energy_meV_per_magnetic_atom": -6.9}, {"order": "spins opposed in all of the Mo1–Mo2 pairs at 3.37 Å, none of the Mo1–Mo1 pairs at 4.84 Å, none of the Mo2–Mo2 pairs at 4.89 Å and none of the Mo1–Mo2 pairs at 5.03 Å", "energy_meV_per_magnetic_atom": -6.3}, {"order": "spins opposed in all of the Mo1–Mo2 pairs at 3.37 Å, all of the Mo1–Mo1 pairs at 4.84 Å, all of the Mo2–Mo2 pairs at 4.89 Å and none of the Mo1–Mo2 pairs at 5.03 Å", "energy_meV_per_magnetic_atom": -3.6}, {"order": "parallel spins", "energy_meV_per_magnetic_atom": 0}]}, "structure": {"cell": {"a": 11.88, "b": 8.754, "c": 9.089, "beta": 113.79}, "sites": [["Mo", "4c", 0.1223, 0, 0.2877], ["Mo", "4c", 0.1283, 0.5206, 0.7887], ["P", "2a", 0, 0.7222, 0], ["P", "2b", 0, 0.8007, 0.5], ["P", "4c", 0.1077, 0.3246, 0.4596], ["P", "4c", 0.1085, 0.2012, 0.9653], ["O", "2a", 0, 0.2792, 0], ["O", "2b", 0, 0.2496, 0.5], ["O", "4c", 0.0498, 0.0934, 0.8242], ["O", "4c", 0.0498, 0.4322, 0.3206], ["O", "4c", 0.0757, 0.8259, 0.1448], ["O", "4c", 0.0804, 0.7106, 0.6449], ["O", "4c", 0.0866, 0.9056, 0.4543], ["O", "4c", 0.0904, 0.6268, 0.9619], ["O", "4c", 0.1765, 0.1928, 0.4256], ["O", "4c", 0.1824, 0.1082, 0.1214], ["O", "4c", 0.1845, 0.3253, 0.9399], ["O", "4c", 0.1911, 0.409, 0.6151]], "relaxed_in": "r²SCAN+U (U = 2.7 eV on Mo)", "starting_structure": "a calculated one from the Materials Project"}, "ground_state": {"method": "r²SCAN+U", "program": "dft", "energy_above_hull_meV_per_atom": 20}, "notes_on_the_results": {"notes": ["By their coarse meshes of k-points, the list's energies can be several meV off.", "Spins are opposed in all of the Mo1–Mo2 pairs at 3.31 Å.", "This is the lowest state found from 20 collinear starts. The list's distances and energies, per Mo, are from rougher runs with fewer k-points, on the structure relaxed from parallel spins. With the two compared states relaxed and with the full k-points, this state lies 11.0 meV per Mo below parallel spins. The list leaves out further states, from −3.0 up.", "The electrons with a U may settle in several states, and this is the lowest that a search found in this cell.", "A U works against bonds between atoms of Mo or W, and favours moments in their place: in our tests with r²SCAN, it removed the pairs of MoO₂'s measured structure, and took the real La₂Mo₂O₇ from 9 to 67 meV per atom above the hull. Here such atoms have moments and lie near enough to bond, so those moments, the structure and any gap may be false, and the crystal may seem more stable than it is."]}}